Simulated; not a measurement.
{"formula": "CaLa2Ru", "space_group": "R3m", "property": "electric field gradients and quadrupole couplings", "method": {"name": "r²SCAN", "program": "dft", "known_error": "In our tests on 74 crystals, 83 quadrupole couplings of various elements lay typically 10% from the measured ones, and within 25% four times in five, though small ones can be far off."}, "notes": ["The gradients are for atoms at rest. Vzz is the tensor's principal value of largest size. A coupling is the size of eQVzz/h, for the isotope's tabulated quadrupole moment Q (Stone, IAEA, INDC(NDS)-0833, 2021). A site's number counts its element's sites in the structure's order."], "caution": "Some of these results are doubtful; see the notes after them.", "structure": {"cell": {"a": 4.134, "c": 29.104}, "sites": [["Ca", "3a", 0, 0, 0], ["La", "3a", 0, 0, 0.2199], ["La", "3a", 0, 0, 0.4498], ["Ru", "3a", 0, 0, 0.8355]], "relaxed_in": "r²SCAN", "starting_structure": "a calculated one from the Alexandria database"}, "values": {"sites": {"Ca": {"Vzz_1e21_V_per_m2": 1.3, "asymmetry": 0.0, "isotope": "43Ca", "quadrupole_coupling_size_MHz": 1.29, "highest_NQR_line_MHz": 0.275}, "La1": {"Vzz_1e21_V_per_m2": 2.5, "asymmetry": 0.0, "Vzz_axis": "along c", "isotope": "139La", "quadrupole_coupling_size_MHz": 12.4, "highest_NQR_line_MHz": 2.67}, "La2": {"Vzz_1e21_V_per_m2": 1.58, "asymmetry": 0.0, "Vzz_axis": "along c", "isotope": "139La", "quadrupole_coupling_size_MHz": 7.89, "highest_NQR_line_MHz": 1.69}, "Ru": {"Vzz_1e21_V_per_m2": -2.46, "asymmetry": 0.0, "isotope": "101Ru", "quadrupole_coupling_size_MHz": 27.4, "highest_NQR_line_MHz": 8.22}}}, "ground_state": {"method": "r²SCAN", "program": "dft", "energy_above_hull_meV_per_atom": 79, "magnetic_order": "none"}, "notes_on_the_results": {"notes": ["At Ca and Ru, a coarser mesh of k-points may change the gradient by up to a quarter, or by 0.04 × 10²¹ V/m² where it is small.", "The remaining notes are on the crystal's structure and ground state.", "Another structure of this formula, one from Alexandria in space group C2/m, lies 46 meV per atom below the crystal."]}, "run_times": {"this_property": ["r²SCAN single point with electric field gradients, 2 runs (4 atoms): 16 s (3,267 k-points) and 48 s (7,744 k-points) on 16 vCPUs (Intel Xeon)."]}}